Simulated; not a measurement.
{"formula": "Rb3ScU2S6", "space_group": "C2/m", "property": "relaxed structure and formation energy", "method": {"name": "r²SCAN+rVV10", "program": "dft", "known_error": "On compounds of Pa to Cm in our tests, with or without rVV10, it missed over 50 measured formation enthalpies by 0.07 to 0.08 eV per atom and 147 volumes by 2.2% on average. Its competing phases and elements may have used any of our builds. Put on one zero, their energies agreed within 0.13 meV per atom in nine of ten, but about one magnetic run in fifty ended in another state."}, "notes": ["A learned potential took the relaxation's first steps, and DFT finished it. No distortion of lower symmetry was looked for, except any that an order of spins or orbitals brings, so the crystal may be unstable against one.", "The values with spin–orbit coupling rest on a further run, with no atom moved and the spins started along c. All the others leave it out. With Pa to Cm we haven't tested the coupling's effect on the formation energy against measurement, and it can differ much between functionals and between programs.", "The hull is built from a list of measured and predicted phases of these elements, in the same method. Most of those were relaxed by a learned potential and then loosely by DFT, which in a few left the potential's cell as it was.", "In our tests the cohesive energies of 22 transition metals missed by 0.4 eV per atom on average, and a compound carries its elements' errors in proportion.", "In our tests the cohesive energies of Th to Cm missed by up to 1 eV per atom.", "A label such as Rb1 counts that element's sites, in the structure's order.", "The formation energy is relative to bcc Rb, hcp Sc (ferromagnetic in r²SCAN+rVV10, unlike the real metal; the moments lower that metal by about 40 meV per Sc atom), α-U and orthorhombic S₈.", "Our list of phases has no other structure of this formula, so none was compared.", "A partly filled 5f shell has several states in r²SCAN, and a calculation can end in one that is up to 0.1 eV per atom above the lowest, with another gap and another ranking of the magnetic orders.", "The moments on uranium are the spins alone, without the orbital moment, which opposes the spin and is usually as large or larger. The real moments on uranium, and their order, may be quite different, or they may vanish.", "Uranium has no stable isotope, so this crystal is radioactive.", "r²SCAN+rVV10 can give a metal moments that are too large, or that the real one lacks, and can choose the wrong order."], "caution": "Some of these results are doubtful; see the notes after them.", "values": {"formation_energy_eV_per_atom": -1.833, "energy_above_hull_meV_per_atom": 10, "cohesive_energy_eV_per_atom": 4.93, "band_gap_eV": 0.0, "states_at_fermi_level_per_eV_per_atom": 0.1, "unenhanced_sommerfeld_coefficient_mJ_per_K2_per_mol_of_atoms": 0.23, "density_g_per_cm3": 4.96, "volume_Å3_per_atom": 27.04, "magnetic_order": "ferromagnetic", "kind_of_order_is_decided_in_this_method": false, "net_moment_μB_per_formula_unit": 6.0, "formation_energy_with_spin_orbit_eV_per_atom": -1.822, "band_gap_with_spin_orbit_eV": 0.0, "states_at_fermi_level_with_spin_orbit_per_eV_per_atom": 0.03, "dimensions_of_bonding": 3, "is_polar": false, "nearest_neighbours_Å": {"Sc–S": 2.66, "U–S": 2.81, "Rb–S": 3.27}, "neighbours": {"Rb1": "6 S (4 at 3.27 and 2 at 3.39 Å) [RbS₆ octahedron, angles 72 to 108°]", "Rb2": "6 S (2 at 3.27, 2 at 3.28 and 2 at 3.37 Å) [RbS₆ octahedron, angles 72 to 105°]", "Sc": "6 S (4 at 2.66 and 2 at 2.67 Å) [ScS₆ octahedron]", "U": "6 S (2 at 2.81 and 4 at 2.82 Å) [US₆ octahedron, angles 82 to 95°]", "S1": "1 Sc at 2.67 Å, 2 U at 2.81 Å and 3 Rb (2 at 3.28 and 1 at 3.39 Å)", "S2": "1 Sc at 2.66 Å, 2 U at 2.82 Å and 3 Rb (2 at 3.27 and 1 at 3.37 Å)"}, "lowest_mixture_of_other_formulas": [{"formula": "RbUS2", "space_group": "R-3m", "share_of_atoms": 0.667, "formation_energy_eV_per_atom": -1.752, "structure_is_from": "Alexandria"}, {"formula": "RbScS2", "space_group": "R-3m", "share_of_atoms": 0.333, "formation_energy_eV_per_atom": -2.024}], "energy_above_that_mixture_meV_per_atom": 10}, "structure": {"cell": {"a": 7.015, "b": 12.134, "c": 7.975, "beta": 107.07}, "sites": [["Rb", "2a", 0, 0, 0], ["Rb", "4g", 0, 0.3311, 0], ["Sc", "2d", 0, 0.5, 0.5], ["U", "4h", 0, 0.1662, 0.5], ["S", "4i", 0.2488, 0, 0.6943], ["S", "8j", 0.2225, 0.3418, 0.6931]], "relaxed_in": "r²SCAN+rVV10", "before_relaxation": {"source": "a calculated one from the Alexandria database", "space_group": "C2/m", "cell": {"a": 6.943, "b": 12.026, "c": 8.054, "beta": 106.7}, "sites": [["Rb", "2a", 0, 0, 0], ["Rb", "4g", 0, 0.3329, 0], ["Sc", "2d", 0, 0.5, 0.5], ["U", "4h", 0, 0.1666, 0.5], ["S", "4i", 0.2401, 0, 0.6907], ["S", "8j", 0.2251, 0.3383, 0.6903]]}}, "notes_on_the_results": {"notes": ["The states at the Fermi level are averaged over about 0.1 eV. Its bands overlap so little that this average may be what gives it most of them, so they and the Sommerfeld coefficient are only rough.", "Through its 6 S, Sc shares edges with 6 U. Through its 6 S, U shares edges with 3 Sc and 3 U. That count leaves out Rb.", "The magnetic order is undecided, since an order that lay near or below parallel spins in rougher runs has no final run on this structure.", "Any gap is under 0.05 eV, as the valence and conduction bands touch or nearly do. r²SCAN puts the filled 5f levels of uranium too high and the empty ones too low, which can close a gap, and then makes its magnetic order unreliable.", "With spin–orbit coupling it has no gap, as the valence and conduction bands, of both spins together, overlap by at least 0.07 eV. Without it there is none, as they touch.", "Its bands, in r²SCAN+rVV10, touch or overlap only slightly, and that functional can close a real gap."]}, "run_times": {"relaxation_and_ground_state": ["The learned potential PET-OMat, first guess at the structure, which DFT may not use (12 atoms): 7 s on 4 vCPUs (AMD EPYC).", "r²SCAN+rVV10 single point (12 atoms, 30 k-points, spin-polarised): 9.1 min on 4 vCPUs (Intel Xeon).", "r²SCAN+rVV10 single point, 14 runs (spin-polarised): from 34 s (24 atoms, 50 k-points, light settings) to 10 min (12 atoms, 384 k-points) on 16 vCPUs, summing to 50 min.", "r²SCAN+rVV10 relaxation, 2 runs (spin-polarised): 5.4 min (12 atoms, 160 k-points, 6 steps) and 31 min (48 atoms, 36 k-points, 5 steps) on 16 vCPUs.", "r²SCAN+rVV10 relaxation, 2 runs (24 atoms, 32 k-points, spin-polarised, 6 steps): 22 to 25 min each on 32 vCPUs (Intel Xeon).", "r²SCAN+rVV10 single point, 14 runs: from 7 s (12 atoms, 100 k-points, light settings) to 5.0 min (24 atoms, 192 k-points, spin-polarised) on 16 vCPUs, summing to 29 min.", "r²SCAN+rVV10 relaxation, with its SCF unconverged, 2 runs (24 atoms, 32 k-points, spin-polarised): 2.4 to 8.9 min each on 16 vCPUs.", "r²SCAN+rVV10 single point with band energies, 4 runs (12 atoms, 294 k-points, spin-polarised): from 1.9 min (bands at 45 k-points) to 3.9 min (bands at 436 k-points) on 16 vCPUs (Intel Xeon), summing to 10 min.", "r²SCAN+rVV10 single point with density of states (12 atoms, 60 k-points, 480-point k-mesh for the density of states, spin-polarised): 8.5 min on 16 vCPUs (Intel Xeon).", "r²SCAN+rVV10+SOC single point with density of states (12 atoms, 60 k-points, 480-point k-mesh for the density of states): 2.9 min on 16 vCPUs (Intel Xeon).", "r²SCAN+rVV10+SOC single point with band energies (12 atoms, 60 k-points, bands at 18 k-points): 73 s on 16 vCPUs (Intel Xeon).", "Together these used 66 vCPU-hours."]}}